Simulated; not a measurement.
{"formula": "Sc3ZrSb2", "space_group": "P-4m2", "property": "orbital make-up of the electronic states", "method": {"name": "r²SCAN, with Löwdin's projections of the states", "program": "our DFT code", "known_error": "In our tests on 61 crystals, our DFT code and VASP agreed within 0.05 eV on a centre and 1 point on a share nine times in ten, but another choice of orbitals often changes a share by 10 to 60% of itself, and typically moves a centre by 0.1 eV, or by 0.3 for an early metal's d and 0.7 for a metal's p."}, "notes": ["Our DFT code projects the states on free atoms' orbitals, made orthogonal by Löwdin's method, and our own script averages over energy, so counts and shares are approximate.", "The values leave out spin–orbit coupling.", "The remaining notes are on the crystal's structure and ground state.", "r²SCAN can give a metal moments that are too large, or that the real one lacks, and can choose the wrong order."], "caution": "The crystal's structure or ground state is in some doubt; see the notes after the results.", "values": {"filled_shells": null, "shares_at_the_fermi_level_percent": null}, "structure": {"cell": {"a": 4.227, "c": 7.812}, "sites": [["Sc", "1a", 0, 0, 0], ["Sc", "2g", 0, 0.5, 0.3448], ["Zr", "1b", 0.5, 0.5, 0], ["Sb", "2g", 0, 0.5, 0.7206]], "relaxed_in": "r²SCAN", "starting_structure": "a calculated one from the Alexandria database"}, "ground_state": {"method": "r²SCAN", "program": "our DFT code", "energy_above_hull_meV_per_atom": 14, "magnetic_order": "antiferromagnetic", "kind_of_order_is_decided_in_this_method": false}, "notes_on_the_results": {"notes": ["A run for this analysis departs from the ground state's: a moment differs by 0.51 μB. So one of the two isn't converged, or they are in different states. For that reason its figures, which follow, don't count as the crystal's values. Filled states per atom, of the shells that this analysis covers, with their centre, and in brackets their mean energies around the 10% and the 90% mark: Sc 3d, 1.9 electrons at −1.67 eV (−5.12 to −0.20); Zr 4d, 3.4 electrons at −1.53 eV (−4.54 to −0.27); Sb 5s, 1.5 electrons at −10.17 eV (−10.67 to −8.87); Sb 5p, 4.0 electrons at −3.46 eV (−4.80 to −2.11). Energies are from the Fermi level, and states are counted down to −17 eV. A shell may have gaps between its marks, and a little weight in a distant band can pull either one far out. The d shell of Sc is wide enough to take in part of its neighbours' states, so its count can be too high.", "A run for this analysis departs from the ground state's: a moment differs by 0.51 μB. So one of the two isn't converged, or they are in different states. For that reason its figures, which follow, don't count as the crystal's values. States at the Fermi level, per eV and per atom of each element: Sc 3d 0.898, Zr 4d 1.068, Sb 5s 0.005 and Sb 5p 0.054. So the states there are 64% Sc 3d, 26% Zr 4d, 3% Sb 5p and 7% in other orbitals. The d shell of Sc is wide enough to take in part of its neighbours' states, so its share can be too high. All the states, of both spins, per eV and atom: 0.697 at the Fermi level. Below it they average 0.741 over 0.3 eV and 0.767 over 1.5 eV, and above it 0.840 and 0.922. Within 1.5 eV of the Fermi level, and averaged over about 0.1 eV, that density is highest (1.60) at −1.05 eV, and stays above half of that from −1.23 to −0.83 eV. It is lowest (0.19) at the lower end of that range.", "The remaining notes are on the crystal's structure and ground state.", "The magnetic order is undecided, since the lowest states are too close to rank with confidence."]}, "run_times": {"this_property": ["Our DFT code, r²SCAN single point with density of states, 4 runs (12 atoms, 12×12×12 k-mesh for the density of states, spin-polarised): from 2.8 min (7×7×7 k-mesh) to 5.1 min (10×10×10 k-mesh) on 16 vCPUs (AMD EPYC), summing to 15 min."]}}